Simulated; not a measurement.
{"formula": "LiIn2CrBr6", "space_group": "P2_1/c", "property": "Bader charges", "method": {"name": "r²SCAN+U+rVV10 (U = 1 eV on Cr), with Bader's analysis of the density", "program": "our DFT code", "known_error": "In our tests on over 100 crystals, our DFT code's and VASP's mean charges of an element differed by 0.01 e in the median, and by about 0.3 e at most, in perchlorates, where our DFT code's match a calculation with all the electrons."}, "notes": ["A Bader charge is not an oxidation state: in a salt it's usually smaller, and in an alloy it also counts how the atoms share the space.", "Our own script averages the atoms' charges, and gives any maximum of the density on a bond between two like atoms of a non-metal or metalloid to those atoms.", "The remaining notes are on the crystal's structure and ground state.", "In our tests on five chlorides and bromides, the gap in r²SCAN with a U was up to 1.5 eV too narrow.", "r²SCAN+U+rVV10 can choose the wrong magnetic order, or give one to a crystal that really has none."], "caution": "The crystal's structure or ground state is in some doubt; see the notes after the results.", "values": {"mean_charges_e": {"Li": 0.91, "In": 0.77, "Cr": 1.51, "Br": -0.66}, "mean_basin_volumes_Å3": {"Li": 3.9, "In": 29.2, "Cr": 10.2, "Br": 33.2}}, "structure": {"cell": {"a": 7.159, "b": 7.251, "c": 12.624, "beta": 123.97}, "sites": [["Li", "2a", 0, 0, 0], ["In", "4e", 0.239, 0.0529, 0.75], ["Cr", "2d", 0.5, 0, 0.5], ["Br", "4e", 0.186, 0.1966, 0.4729], ["Br", "4e", 0.2831, 0.7128, 0.4783], ["Br", "4e", 0.316, -0.0028, 0.2615]], "relaxed_in": "r²SCAN+U+rVV10 (U = 1 eV on Cr)", "starting_structure": "a calculated one from the Alexandria database"}, "ground_state": {"method": "r²SCAN+U+rVV10", "program": "our DFT code", "energy_above_hull_meV_per_atom": 56, "magnetic_order": "ferromagnetic", "kind_of_order_is_decided_in_this_method": false}, "notes_on_the_results": {"notes": ["The remaining notes are on the crystal's structure and ground state.", "The magnetic order is undecided, since the lowest states are too close to rank with confidence. The spins lie 7.2 Å or more apart and hardly couple, so they would be paramagnetic at all but the lowest temperatures.", "The gap depends on the order: in r²SCAN+U+rVV10 and on the same k-points, another state, with opposed spins and no net moment, has a gap that is 0.21 eV wider."]}, "run_times": {"this_property": ["Our DFT code, r²SCAN+U+rVV10 single point with Bader charges (20 atoms, 72 k-points, spin-polarised): 67 s on 16 vCPUs (Intel Xeon)."]}}